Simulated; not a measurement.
{"formula": "CaPdPt2B", "space_group": "P4/mmm", "property": "electric field gradients and quadrupole couplings", "method": {"name": "r²SCAN", "program": "our DFT code", "known_error": "These runs use's own PAW data, which differ from the ground state's."}, "notes": ["The gradients are for atoms at rest. Vzz is the tensor's principal value of largest size. A coupling is the size of eQVzz/h, for the isotope's tabulated quadrupole moment Q (Stone, IAEA, INDC(NDS)-0833, 2021).", "Spin–orbit coupling is left out, which can move the gradients at and beside Pt. In our tests it moved some heavy elements' by next to nothing, and Bi's in Bi₂Se₃ by over half.", "We haven't compared a gradient at Pt with measurement, so the known error doesn't cover it."], "caution": "Some of these results are doubtful; see the notes after them.", "values": {"sites": {"Ca": {"Vzz_1e21_V_per_m2": -1.57, "asymmetry": 0.0, "isotope": "43Ca", "quadrupole_coupling_size_MHz": 1.55, "highest_NQR_line_MHz": 0.332}, "Pd": {"Vzz_1e21_V_per_m2": -6.9, "asymmetry": 0.0, "isotope": "105Pd", "quadrupole_coupling_size_MHz": 110, "highest_NQR_line_MHz": 33.0}, "Pt": {"Vzz_1e21_V_per_m2": -17.5, "asymmetry": 0.18, "Vzz_axis": "at right angles to c (towards a neighbouring B)"}, "B": {"Vzz_1e21_V_per_m2": 0.75, "asymmetry": 0.0, "isotope": "11B", "quadrupole_coupling_size_MHz": 0.734, "highest_NQR_line_MHz": 0.367}}}, "structure": {"cell": {"a": 4.196, "c": 4.455}, "sites": [["Ca", "1a", 0, 0, 0], ["Pd", "1c", 0.5, 0.5, 0], ["Pt", "2e", 0, 0.5, 0.5], ["B", "1d", 0.5, 0.5, 0.5]], "relaxed_in": "r²SCAN", "starting_structure": "a calculated one from the Alexandria database"}, "ground_state": {"method": "r²SCAN", "program": "our DFT code", "energy_above_hull_meV_per_atom": 88, "magnetic_order": "none"}, "notes_on_the_results": {"notes": ["By Löwdin's projections in our DFT code, Pt's d orbitals hold 8.94 electrons, and dxy + dx²−y² − (dxz + dyz)/2 − dz² is +0.39, with z along the axis of Vzz. These counts move charge from anions to cations, so they compare only between sites with like neighbours, and to about 0.03 electron. A positive imbalance makes Vzz more positive, but uneven p orbitals, which aren't counted, often outweigh it.", "The gradient at Pd and Pt is what is left of large parts that cancel. In our repeats of gradients over 0.3 × 10²¹ V/m² that passed our other checks, our DFT code's and VASP's sizes differed by over a quarter at 3 of 36 sites of Pd.", "At Ca, Pd and B, a coarser mesh of k-points may change the gradient by up to a quarter, or by 0.04 × 10²¹ V/m² where it is small."]}, "run_times": {"this_property": ["Our DFT code, r²SCAN single point with electric field gradients (5 atoms, 5,096 k-points): 68 s on 4 vCPUs (Intel Xeon).", "Our DFT code, r²SCAN single point with electric field gradients on a coarser k-mesh as a check (5 atoms, 2,366 k-points): 34 s on 4 vCPUs (Intel Xeon).", "Our DFT code, r²SCAN single point (5 atoms, 1,134 k-points): 12 s on 4 vCPUs (AMD EPYC).", "Together these used 7.6 vCPU-minutes."]}}